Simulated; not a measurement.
{"formula": "CuAg4Ga4", "space_group": "I4/mmm", "property": "optical response and colour of a metal", "method": {"name": "r²SCAN", "program": "dft", "known_error": "In our tests on 21 metals, its reflectance near 633 nm missed the measured one by 4 percentage points in the median, but by 19 to 28 in copper, TiN and AuAl₂, and in an earlier test by 38 in VN."}, "notes": ["The spectrum is that of independent particles, without local fields or spin–orbit coupling. The free electrons' damping isn't calculated, but taken as 0.1 eV. The transitions between bands are smeared by 0.1 eV, and their lifetimes, which would smooth peaks and dips, are left out.", "A reflectance is a flat surface's at normal incidence, and the colour is that of its mirror reflection in daylight. They and ε are means over polarisations. The film is free-standing and has that mean ε, and the sunlight is AM1.5G. The sphere is far smaller than the wavelength, and a value for a range is a mean over photon energy.", "r²SCAN puts the filled d bands of Ag too high, so any transitions from them begin too low, in a true metal by some tenths of an eV.", "The lowest plasmon is taken as the first energy at which ε₁ rises through zero with an ε₂ under 2, or under 5 if that zero is sharp. The strongest peak of energy loss can lie far higher. Over 8 eV ε₁ often grazes zero, so the plasmon can be many eV wide, and another zero could have counted. Its energy hasn't been tested against measurement."], "structure": {"cell": {"a": 8.601, "c": 3.955}, "sites": [["Cu", "2a", 0, 0, 0], ["Ag", "8h", 0.3363, 0.3363, 0], ["Ga", "8i", 0.3308, 0, 0]], "relaxed_in": "r²SCAN", "starting_structure": "a calculated one from the Alexandria database"}, "values": {"unscreened_plasma_energy_of_free_electrons_eV": 7.12, "least_unscreened_plasma_energy_over_polarisations_eV": 6.42, "polarisation_of_plasmon_and_onset": "along c", "lowest_plasmon_eV": 10.77, "interband_onset_eV": null, "reflectance_percent": {"450 nm": 74, "550 nm": 75, "633 nm": 78, "650 nm": 79}, "permittivity_at_633_nm": {"ε1": -23, "ε2": 21}, "interband_ε2": {"0.5 eV": 80, "0.75 eV": 64, "1 eV": 57, "1.25 eV": 54, "1.5 eV": 38, "2 eV": 20, "3 eV": 11, "5 eV": 3.2}, "plasmonic_quality_−ε1/ε2_at_633_nm": 1.1, "colour_CIELAB": {"L*": 90, "a*": 0, "b*": 1, "C*": 1}, "sunlight_absorbed_by_an_opaque_piece_percent": 21, "daylight_through_a_10_nm_film_percent": 17, "width_of_hyperbolic_range_eV": 0.0, "absorption_of_a_small_sphere_in_water_um2_per_um3": {"400 to 700 nm": 10, "700 to 1350 nm": 2.0}, "mean_interband_ε2_from_800_to_2500_nm": 56}, "ground_state": {"method": "r²SCAN", "program": "dft", "energy_above_hull_meV_per_atom": 107, "magnetic_order": "none"}, "notes_on_the_results": {"notes": ["The free electrons' plasma energy is 7.12 eV (6.4 across c and 8.4 along c). The plasmon is given for light polarised along c, where the crystal conducts best. With the transitions between bands, the lowest plasmon lies at 10.77 eV, where that polarisation's ε₁ rises through zero and ε₂, with the free electrons' part, is 1.4.", "For light polarised along c, the ε₂ of the transitions between bands is already over 1 at 0.3 eV, the lowest energy that is looked at, so no onset is given. A clear window, in which it stays under 1 just above the plasmon, is looked for only where the plasmon lies under 5 eV.", "At 633 nm, depending on the polarisation, it reflects 76% across c and 81% along c, a contrast of 4 points by the unrounded values.", "The absorption of a small sphere of it in water has no strong, clear peak between 0.5 and 5 eV, but rises to 162 μm² per μm³ by 5 eV. The sphere's plasmon needs ε₁ near −3.5 and a small ε₂."]}, "run_times": {"this_property": ["r²SCAN single point with independent-particle optics (9 atoms, 375 k-points, 120 bands, k·p interpolation between the k-points): 88 s on 4 vCPUs (Intel Xeon)."]}}